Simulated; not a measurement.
{"formula": "Nb7Ru6B8", "space_group": "P6/m", "property": "surface energy and work function", "of": {"face": "(2 1 -3 0)", "termination": "Nb (out of Nb3B2), with Ru at 0.58 Å, half a plane of Nb4B4 at 1.55 Å, B at 2.09 Å, Ru at 2.41 Å, Ru at 2.97 Å, Nb2B2 (out of Nb3B2) at 3.13 Å and Ru at 3.29 Å beneath it as cut"}, "method": {"name": "r²SCAN on a slab", "program": "dft", "known_error": "In our r²SCAN tests, work functions were 0.2 eV too low on average and up to 0.7 (37 faces of 16 crystals), and five elements' mean surface energies within 21% of measurement; compounds' are untested."}, "notes": ["The surface stress is rough: in our test on one face of a metal, it went from 0.8 to 1.9 N/m with the mesh and the thickness.", "The cut isn't flat, but goes round some atoms.", "The cut breaks 45.8 Nb–Ru (2.75 to 2.85 Å), 7.6 Nb–B (2.67 Å), 7.6 Ru–B (2.51 Å) and 5.1 Ru–Ru (2.82 Å) bonds per nm², for the two new faces together.", "The slab is bare and stoichiometric. A learned potential (PET-OMat) chose its cut and starting positions, from which r²SCAN relaxed it. A reconstruction may have been missed, and no other thickness was tried."], "values": {"surface_energy_J_per_m2": 3.45, "work_function_eV": 3.99, "tensile_surface_stress_averaged_over_directions_N_per_m": 2.2, "outer_atoms_move_out_from_slab_middle_A": {"Nb": -0.3}}, "structure": {"cell": {"a": 9.548, "c": 3.111}, "sites": [["Nb", "1a", 0, 0, 0], ["Nb", "6j", 0.0863, 0.3629, 0], ["Ru", "6k", 0.1543, 0.6404, 0.5], ["B", "2c", "1/3", "2/3", 0], ["B", "6k", 0.0653, 0.8467, 0.5]], "relaxed_in": "r²SCAN", "starting_structure": "a calculated one from the Materials Project", "slab": {"atoms": 84, "thickness_A": 12.5, "surface_cell": {"a": 3.11, "b": 25.26, "gamma": 90.0}}}, "ground_state": {"method": "r²SCAN", "program": "dft", "energy_above_hull_meV_per_atom": 0, "magnetic_order": "none"}, "run_times": {"this_property": ["The learned potential PET-OMat, first guess at the structure, which DFT may not use (21 atoms): 10 s on 4 vCPUs (AMD EPYC).", "The learned potential PET-OMat, screening and relaxations of candidate slabs, 5 runs: from 56 s (at most 112 atoms, 1 face) to 2.4 min (at most 112 atoms, 10 faces) on 16 vCPUs, summing to 7.4 min.", "r²SCAN relaxation in a fixed cell (42 atoms, 48 k-points, cell with vacuum, 7 steps): 4 s on one H100 GPU.", "r²SCAN relaxation in a fixed cell (63 atoms, 36 k-points, cell with vacuum, 7 steps): 1.8 min on 16 vCPUs (Intel Xeon).", "r²SCAN single point, 2 runs: 2.5 min (21 atoms, 864 k-points) and 4.1 min (42 atoms, 108 k-points, cell with vacuum) on 4 vCPUs.", "r²SCAN single point (63 atoms, 72 k-points, cell with vacuum): 97 s on 16 vCPUs (AMD EPYC).", "r²SCAN single point, 2 runs (21 atoms): 3 s (1,134 k-points) and 4 s (1,008 k-points) on one H100 GPU.", "r²SCAN relaxation in a fixed cell, 2 runs (cell with vacuum, 6 steps): 73 s (63 atoms, 36 k-points) and 3.1 min (84 atoms, 24 k-points) on 16 vCPUs (AMD EPYC).", "r²SCAN single point, 2 runs (cell with vacuum): 81 s (63 atoms, 72 k-points) and 2.3 min (84 atoms, 54 k-points) on 16 vCPUs (AMD EPYC).", "Together these used 5.4 vCPU-hours and 11 s of an H100.", "These runs were for 4 cuts of its faces together."]}}